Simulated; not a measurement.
{"formula": "OsF6", "space_group": "Pnma", "property": "altermagnetism and spin splitting", "method": {"name": "r²SCAN+rVV10", "program": "dft", "known_error": "Its classing of a given order agreed with a second analysis for all 137 antiferromagnets in our tests, so it is as sure as the calculated order and structure."}, "notes": ["These values belong to the calculated collinear order, which may well not be the real one, and another order would have others.", "The values leave out spin–orbit coupling.", "The remaining notes are on the crystal's structure and ground state.", "Without a U, the gap in r²SCAN+rVV10 of a compound with moments on an open d shell can be several times too narrow.", "The magnetic orders were compared without spin–orbit coupling, which is strong on Os, and can change which is lowest.", "r²SCAN+rVV10 can choose the wrong magnetic order, or give one to a crystal that really has none."], "caution": "The crystal's structure or ground state is in some doubt; see the notes after the results.", "structure": {"cell": {"a": 9.132, "b": 8.38, "c": 4.82}, "sites": [["Os", "4c", 0.1275, 0.25, 0.0869], ["F", "4c", 0.0079, 0.25, 0.7777], ["F", "4c", 0.247, 0.25, 0.3967], ["F", "8d", 0.0117, 0.0947, 0.242], ["F", "8d", 0.2437, 0.0948, 0.9334]], "relaxed_in": "r²SCAN+rVV10", "starting_structure": "a measured one from the Crystallography Open Database"}, "values": {"is_altermagnet": false, "largest_spin_moment_within_a_sphere_μB": 0.87, "best_other_order_less_best_altermagnet_meV_per_magnetic_atom": -6.9}, "ground_state": {"method": "r²SCAN+rVV10", "program": "dft", "energy_above_hull_meV_per_atom": 0, "magnetic_order": "antiferromagnetic"}, "notes_on_the_results": {"notes": ["In the calculated order, spins are parallel out to 4.82 Å, and opposed in half of the Os–Os pairs at 4.87 Å and in half at 5.33 Å. The real crystal's pattern can be another.", "It isn't an altermagnet, since a translation takes one spin's atoms to the other's, which makes the two spins' bands the same at every k-point. Of the orders that were searched, the best altermagnet lies 6.9 meV per Os higher. That compares the best order of each sort on the structure and k-points of the search's rougher runs, and so leaves out what each gains by relaxing.", "The remaining notes are on the crystal's structure and ground state.", "Its volume ends 7% smaller than in the measured structure from which it began. The calculation leaves out thermal and zero-point expansion.", "In its magnetic order, a distortion shifts atoms by up to 0.03 Å, which is averaged out in the structure that is given.", "The ground state's band edges weren't searched for again with spin–orbit coupling, so its gap with that may be too wide."]}}